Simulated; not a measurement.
{"formula": "RbBaScSi3O9", "space_group": "P2_1/c", "property": "point defect", "of": {"defect": "Co on Sc's site"}, "method": {"name": "r²SCAN supercell at one k-point, searched from several starting structures in PBEsol, corrected for its size, and set against HSE06's band edges", "program": "VASP 6.6.1, with our DFT code for the band edges and the permittivity, and pydefect 0.10.1 for the correction", "known_error": "Twenty-nine levels of Ti to Cu, nearly all in tetrahedral semiconductors, were 0.2 eV from measured ones on average, but both in gaps of over 3.5 eV were 0.8 too high; formation energies were 0.5 eV off for Schottky and Frenkel pairs, nearly all in halides, and a like calculation of neutral oxygen vacancies was 0.8 eV off."}, "notes": ["Charges from +4 to −2 were calculated, in a supercell of 120 atoms whose images lie 12.4 Å apart. There, at one mean-value k-point, away from Γ, VASP relaxed 38 defect structures with PBEsol, and then, with r²SCAN, the best at each charge that the defect held. A relaxation stops, often at its first step in the second functional, once it is predicted to gain under 4 meV more in the first or 8 meV in the second, and that gain is counted. One that runs out of steps may have up to 50 meV left. The size correction (after Kumagai and Oba) uses a static permittivity of 8.5 to 10.1 by axis.", "An electron that might trap itself beside it wasn't sought. Only the nearest neighbours are listed, so longer bonds may be left out.", "The remaining notes are on the crystal's structure and ground state.", "The gap in r²SCAN is typically 20 to 30% too narrow, by our tests."], "caution": "Some of these results are doubtful; see the notes after them.", "values": {"stable_charges": null, "transition_levels": null, "formation_energy_with_fermi_level_at_valence_band_top_eV": null, "formation_energy_with_fermi_level_in_mid_gap_eV": null}, "structure": {"cell": {"a": 6.97, "b": 10.226, "c": 13.758, "beta": 120.36}, "sites": [["Rb", "4e", 0.1648, 0.0537, 0.4207], ["Ba", "4e", 0.1711, 0.0588, 0.9122], ["Sc", "4e", 0.4777, 0.5039, 0.7343], ["Si", "4e", 0.1155, 0.2482, 0.6229], ["Si", "4e", 0.2503, 0.7465, 0.816], ["Si", "4e", 0.3698, 0.7357, 0.058], ["O", "4e", 0.0092, 0.2478, 0.2067], ["O", "4e", 0.0998, 0.7149, 0.0048], ["O", "4e", 0.1939, 0.1072, 0.1107], ["O", "4e", 0.2408, 0.6297, 0.7364], ["O", "4e", 0.2793, 0.1275, 0.6536], ["O", "4e", 0.3014, 0.6069, 0.295], ["O", "4e", 0.4097, 0.706, 0.9498], ["O", "4e", 0.44, 0.6132, 0.5899], ["O", "4e", 0.4945, 0.1252, 0.352]], "relaxed_in": "r²SCAN", "starting_structure": "a measured one from the Crystallography Open Database"}, "ground_state": {"method": "r²SCAN", "program": "our DFT code", "energy_above_hull_meV_per_atom": 0, "magnetic_order": "none"}, "notes_on_the_results": {"notes": ["The band edges are HSE06's, by our DFT code, 6.5 eV apart. Aligned by the mean electrostatic potential, HSE06's valence-band top lies 0.80 eV below r²SCAN's, and its conduction-band bottom 0.24 eV above r²SCAN's, whose gap is 5.46 eV with the supercell's settings. Unless it is said below, a deep level stays put while those edges move, so its depth changes by that edge's shift.", "The defect's levels aren't settled, since at a charge of −2 a run didn't finish or didn't settle.", "The study goes on without counting those runs of the defect, so none of the numbers below is settled. That leaves no calculated state at a charge of −2, though one there may be stable. It may lie far lower, so any formation energy below may be far too high, and any charge beyond those that were calculated is a guess. As the Fermi level rises through the gap, the defect's charge goes from +1 to 0, then −1. (+1/0) lies 1.45 eV above the valence-band top and 5.05 eV below the conduction-band bottom. (0/−1) lies 3.24 eV above the valence-band top and 3.27 eV below the conduction-band bottom.", "At a charge of 0, with four unpaired electrons and 81% of the atoms' spin on one Co, it has 6 O at 1.96 to 2.14 Å, where Sc had 6 O at 2.05 to 2.18 Å. At a charge of −1, with three unpaired electrons and 93% of the atoms' spin on one Co, it has 6 O at 2.06 to 2.25 Å, where Sc had 6 O at 2.05 to 2.18 Å. At a charge of +1, with one unpaired electron and 87% of the atoms' spin on one Co, it has 6 O at 1.88 to 1.93 Å, where Sc had 6 O at 2.05 to 2.18 Å.", "Formation energy, not settled: 1.11 eV with the Fermi level in mid-gap (−0.33 eV at the valence-band top and −2.15 eV at the conduction-band bottom), under the conditions of growth that favour the defect most, with chemical potentials, counted from the elements at 0 K, of −1.72 eV for Co and −8.50 eV for Sc, in equilibrium with O₂ gas at 1000 K and 1 bar, solid BaSi₂O₅ from the Materials Project, solid Co₃O₄ from the Materials Project and solid Rb₂Si₂O₅ (structure by analogy). Where the energy is below zero, the defect would form until it had moved the Fermi level.", "At a charge of 0 the defect can capture an electron from the conduction-band bottom, which frees 3.27 eV. Its luminescence isn't settled, since its levels aren't, so these numbers are only for information. The atoms then move, by 3.3 amu^½ Å in mass-weighted distance, and give 1.05 eV to phonons, so the emission peaks at 2.21 eV. Of that relaxation, 0.38 eV is the correction for the cell's size, mostly for the ions' polarisation beyond it. The motion and its forces are only those within the cell. By the forces that set off that motion, the phonons' mean energy is 86 meV, and so the Huang–Rhys factor is 12. That makes the band 0.71 eV wide at half its height in the cold, and 0.73 eV at 300 K. The two states' parabolas cross 1.2 eV up, which is the classical barrier to capture without light. Any error in HSE06's gap passes into these energies.", "At a charge of −2 at least one starting structure didn't settle, or rearranged the whole cell, and is left out. Where Co has a partly filled d or f shell, its levels are less sure, since r²SCAN misplaces such a shell. The spin isn't settled, since with no unpaired electrons the charge of 0 lies only about 0.13 eV higher than with four."]}, "run_times": {"this_property": ["Our DFT code, r²SCAN single point (60 atoms, 12 k-points): 15 s on 16 vCPUs (Intel Xeon).", "Our DFT code, HSE06 single point with band energies (60 atoms, 8 k-points, bands at 1 k-point): 5.2 min on 32 vCPUs (Intel Xeon).", "Our DFT code, r²SCAN single point with band energies (60 atoms, 36 k-points, bands at 4 k-points): 16 s on 16 vCPUs (AMD EPYC).", "Our DFT code, r²SCAN DFPT Γ-point phonons, permittivity and Born charges with their ground state (60 atoms, 12 k-points, further k-points of its own for the field's response): 4.9 min on 16 vCPUs (Intel Xeon).", "pydefect, finite-size charge corrections, 40 runs: 2 to 3 s each on 4 vCPUs (Intel Xeon), summing to 82 s.", "Its runs, timed or not, include those on the perfect crystal, and any on an element, but not those behind its hull of competing phases."]}}